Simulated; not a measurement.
{"formula": "K7Fe5S10", "space_group": "C2/c", "property": "refractive index and optical absorption", "method": {"name": "r²SCAN+rVV10 by independent particles, moved to HSE06's gap, without excitons, local fields, phonons or spin–orbit coupling", "program": "dft", "known_error": "We have no test on magnets, and in our tests on 54 other crystals with direct gaps over 1.2 eV, it missed the refractive index measured below the gap by 3% on average."}, "notes": ["HSE06 can open a false gap in a magnetic chalcogenide, pnictide or intermetallic compound of V, Cr, Fe, Co or Ni that is really a metal, or make a real gap far too wide: in one of our tests three times the measured one.", "The onsets share the error of HSE06's gap. In our tests on 44 magnetic insulators of 3d metals, HSE06 missed the measured gap, mostly an edge of absorption, by 0.7 eV on average, and was usually too wide.", "The remaining notes are on the crystal's structure and ground state.", "r²SCAN's large moments can open a gap in a chalcogenide or pnictide of Fe, Co or Ni that is really a metal, as FeSe is, though a real gap may also be over twice as wide.", "r²SCAN+rVV10 can choose the wrong magnetic order, or give one to a crystal that really has none."], "caution": "Some of these results are doubtful; see the notes after them.", "structure": {"cell": {"a": 27.562, "b": 11.42, "c": 7.148, "beta": 102.36}, "sites": [["K", "4e", 0, 0.1076, 0.25], ["K", "8f", 0.0765, 0.3969, 0.4346], ["K", "8f", 0.1462, 0.0241, 0.5045], ["K", "8f", 0.2204, 0.3884, 0.543], ["Fe", "4e", 0, 0.7622, 0.25], ["Fe", "8f", 0.0994, 0.2722, 0.9388], ["Fe", "8f", 0.2019, 0.2795, 0.0134], ["S", "8f", 0.031, 0.3483, 0.0116], ["S", "8f", 0.0671, 0.131, 0.7111], ["S", "8f", 0.1482, 0.4044, 0.8296], ["S", "8f", 0.1534, 0.2139, 0.2122], ["S", "8f", 0.227, 0.1346, 0.8257]], "relaxed_in": "r²SCAN+rVV10", "starting_structure": "a calculated one from the Materials Project"}, "values": {"refractive_index_at_long_wavelengths": 2.12, "electronic_permittivity": 4.5, "refractive_index_at_589_nm": 2.3, "refractive_index_at_589_nm_by_polarisation": {"along b": 2.1, "along c": 2.15, "perpendicular to the bc plane": 2.62}, "birefringence_at_long_wavelengths": 0.341, "birefringence_at_589_nm": 0.522, "abbe_number": null, "onset_of_direct_absorption_at_1_per_μm_eV": 2.35, "onset_above_band_gap_eV": 0.01, "onset_of_direct_absorption_at_10_per_μm_eV": 2.97, "direct_absorption_at_589_nm_per_μm": 0, "efficiency_of_an_ideal_solar_cell_0.5_μm_thick_by_direct_absorption_percent": 12.3}, "ground_state": {"method": "r²SCAN+rVV10", "program": "dft", "energy_above_hull_meV_per_atom": 4, "magnetic_order": "antiferromagnetic"}, "notes_on_the_results": {"notes": ["Every transition is moved up by 1.34 eV, which makes the least direct gap 2.34 eV, as in HSE06. That is also its band gap.", "The transition across r²SCAN+rVV10's least direct gap, at Γ, is forbidden or nearly so: its Kane energy 2|p|²/m is under 0.01 eV. The first transition at that point whose mean Kane energy is 1 eV or more lies 2.53 eV higher.", "Some polarisation reaches 1 per μm at 2.34 eV, and at 2.68 eV all of them do, a spread of 0.34 eV. The first polarisation lies at 6° from a and the last along b, 90° apart. In between, the strongest absorption falls back to 0.35 per μm, at 2.56 eV.", "Up to 9 eV, the mean ε₂, smoothed by 0.1 eV, has peaks of 4.6 at 3.4 eV, 4.2 at 3.9 eV and 3.8 at 5.6 eV.", "The mean index rises by 0.2300 from 656 to 486 nm, for an Abbe number of 5.7, which doesn't count, since the crystal absorbs at or near those wavelengths.", "Sunlight (AM1.5G) offers 8.4 mA/cm² above the band gap of 2.34 eV, of which a film 500 nm thick on a mirror, with no reflection at its front, absorbs 6.6. With only the radiative loss of a perfect absorber with that gap, a film's efficiency would be 12.3%. That is as uncertain as the absorption near the edge.", "The shift exceeds the gap that it corrects, so the strength of the absorption near the edge is uncertain. Where that absorption is strong, the index is uncertain too, even at long wavelengths. In a magnet one shift for all transitions is crude, and those within an ion's own shell, which colour many such crystals, are missing. Its magnetic order, with its orbitals, has less symmetry than the given structure, and so adds to any difference between polarisations. Domains, or warmth, would average that part out.", "The remaining notes are on the crystal's structure and ground state.", "In its magnetic order, a distortion shifts atoms by up to 0.08 Å, which is averaged out in the structure that is given."]}, "run_times": {"this_property": ["HSE06 single point with band energies (44 atoms, 9 k-points, bands at 2 k-points, spin-polarised): 2.0 min on 32 vCPUs (AMD EPYC).", "r²SCAN+rVV10 single point with independent-particle optics (44 atoms, 40 k-points, 20-point k-mesh for the optics, 452 bands, k·p interpolation between the k-points, spin-polarised): 6.3 min on 16 vCPUs (AMD EPYC).", "r²SCAN+rVV10 single point with independent-particle optics (44 atoms, 40 k-points, 1 k-point for the optics, 115 empty bands, spin-polarised): 11 min on 16 vCPUs (AMD EPYC).", "Together these used 5.8 vCPU-hours."]}}